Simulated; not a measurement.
{"property": "formation energy and charge levels of a defect in a 2D semiconductor or insulator", "host": "monolayer MoSe₂ (2H)", "formula": "MoSe2", "defect": "an interstitial of P inside the layer", "symbol": "P_i", "series": ["Interstitials in monolayer MoSe₂, with what is put in changing", "Monolayers with P as an interstitial, with the host changing"], "method": "Plane-wave PAW DFT in our DFT code, on a free-standing monolayer that repeats only in its plane, with no symmetry and no vibrations. r²SCAN+rVV10 made 93 rough relaxations in a cell of 48 sites at one k-point, from different sites, remade bonds, random moves and net spins, and from the lowest neutral shapes among 120 relaxations in a learned potential. The search had no starts from the learned potential PET-MAD. In 3,051 other cases its starts gave a neutral form over 0.1 eV (4% of a typical gap) below the other first starts' in 1.0%, and such a form of another defect in 2.4%. That test covered only neutral states. r²SCAN+rVV10 relaxed the lowest few at each charge in the main cell of 108 sites at Γ, and HSE06, which has no dispersion here, relaxed the lowest few of those, and each charge's shape at the next. r²SCAN+rVV10 also tried HSE06's lowest. rev-vdW-DF2 relaxed only r²SCAN+rVV10's lowest, or failing that HSE06's. Each of these three functionals has its own lattice, which is held. Forces were brought under 0.025 eV/Å. The charges from −2 to +2 were tried. The screened hybrid is a single point on HSE06's structure. It is r²SCAN with a share of exact exchange that follows the sheet's calculated screening, from 6% at short range to 100% at long range. Spin–orbit coupling is only in the values that name it, which are single points with any moment along the normal. Each listed charge's lowest state in the main cell was tested by our DFT code's search for lower electronic states. A charged cell is corrected to a lone defect by our own form of the dielectric-slab correction (after Komsa and others, Phys. Rev. X 4, 031044), with r²SCAN+rVV10's static polarisabilities and the far atoms' potentials.", "lab_check_and_known_error": "This kind missed its lab check for levels, sites and ionisation energies, and passed it for the type of doping. The levels were measured by tunnelling in Mo and W dichalcogenides on substrates, while these sheets are free, and are themselves uncertain by 0.1 to 0.35 eV. With spin–orbit shifts added, HSE06's one-electron levels missed 21 measured depths by 0.30 eV on average (14% of the gap, against a mark of 10%), mostly by being shallower, and ordered 87% of clearly different pairs rightly. Its charge transition levels missed 12 by 0.29 eV (15%), the screened hybrid's by 0.27 (14%), and both ordered only 55% rightly. HSE06 had the measured type of doping in 24 of 26 cases, and the site, shape or spin in 10 of 14, some of them measured on thicker crystals, and two hosts' ionisation energies missed by 3% on average. Before doubtful measurements were set aside those were 25 of 29, 10 of 15 and, for three hosts, 6%. No formation energy was checked against a measurement. In r²SCAN+rVV10, and mostly in Mo and W dichalcogenides, a cell about twice as large moved formation energies and levels by 0.02 eV on average (under 1% of the mean energy or gap), though a shallow carrier's can move by 0.2. In that functional VASP repeated 49 formation energies to 0.02 eV on average (0.7% of their mean size), and 99 levels to under 0.01 eV (0.3% of the gap). In 59 cases from across this kind, a search with three times the starts found an HSE06 state that was over 0.1 eV lower (4% of a typical gap) at 10 of 195 charges, by up to 0.85 eV, though at none in a Mo or W dichalcogenide.", "definitions": "A defect counts as named while its guests stay near their sites and no other atom leaves its own by most of a bond. Other defects of the same atoms, such as swaps, weren't searched in full. Charge transition levels are thermodynamic, between the lowest shapes and spins found at each charge, and include the weakly screened energy of charging a sheet in vacuum. Of the band gaps, only the screened hybrid's and G₀W₀'s have that energy too, so a level just beyond another method's edge (a negative depth) can be inside a free sheet's gap. The screened hybrid's depths can be a few tenths of an eV too large, as its gap is mostly wider than G₀W₀'s and lacks spin–orbit coupling. A substrate or a dielectric would narrow the gap, and make donors and acceptors shallower. A carrier spreads over the cell if its mean weight on the outer half of the atoms is over 60% of that on all. A charge that is only such a carrier isn't counted, and a method that doesn't hold a charge has no value for its levels. A defect that is positive at mid-gap acts as a donor, and one that is negative as an acceptor, while a neutral one may still be a deep trap. There two charges are given where a level lies within 0.1 eV, and a neutral defect's spread carrier counts as given up. The screening length is 2π times the in-plane polarisability. One-electron levels are Kohn–Sham eigenvalues above that method's valence band, aligned by the far atoms with no charge correction. They're among the ten bands on either side of the last filled one, less those that spread over the cell. Without spin or spin–orbit coupling each holds two electrons. HSE06's solid reservoirs have r²SCAN+rVV10's cells, which are scaled to its own minimum unless they hold layers, chains or molecules. In a limit that is rich in one of the host's elements, the monolayer sets the other's, and no further compound is considered. A method in which the monolayer is unstable against its elements has no such limits. Heights count from the bent sheet, and nearest atoms are in Å from the defect's middle, with z along the normal. Moments are Hirshfeld's. A small v is a vacancy.", "notes": ["In HSE06 and r²SCAN+rVV10 neutral P_i is metastable, since the same atoms are lower as another defect, which is described at the end. No barrier between them was calculated, and no other neutral value is of that form.", "P_i(-1) has another spin within 0.05 eV in HSE06, so its spin is undecided.", "In r²SCAN+rVV10 the level to the charge +2 lies well inside the valence band, and isn't listed.", "At the charge -2, HSE06 didn't hold a further electron at the defect."], "host_values": {"lattice_constants_Å": {"HSE06": [3.281], "r²SCAN+rVV10": [3.304], "rev-vdW-DF2": [3.304]}, "bonds_in_HSE06_Å": {"Mo–Se": [2.51]}, "band_gap_eV": {"HSE06": 1.98, "screened hybrid": 2.44, "r²SCAN+rVV10": 1.57, "rev-vdW-DF2": 1.49, "r²SCAN+rVV10 with spin–orbit coupling": 1.46, "G₀W₀ from r²SCAN, on HSE06's structure": 2.18}, "valence_band_from_the_vacuum_eV": {"HSE06": -5.72, "screened hybrid": -5.99, "r²SCAN+rVV10": -5.58, "rev-vdW-DF2": -5.53, "r²SCAN+rVV10 with spin–orbit coupling": -5.48}, "static_screening_length_in_r²SCAN+rVV10_Å": 49.5, "carriers_trapped_by_the_perfect_sheet": {"about": "In the same cells and methods, the sheet with no defect was searched for a pair of holes or of electrons that traps itself, from joined atoms and broken bonds, and in HSE06 for a single carrier, from a few distortions. A positive depth means that they are lower trapped than in the band, and a negative one that the state is metastable. No barrier to trapping was calculated, and none of this was checked against a measurement.", "states": [{"carriers": "an electron", "structure_in_HSE06": "No bond is made or broken. The largest moment is 0.53 μB, on Mo.", "transition": "(0/-1)", "below_the_conduction_band_eV": {"HSE06": -0.29, "screened hybrid": -0.07}}]}, "formation_energy_eV_per_formula_unit": {"HSE06": -2.31, "r²SCAN+rVV10": -2.05, "rev-vdW-DF2": -1.85}}, "formation_energy_when_neutral_eV": {"caution": "Some of these results are doubtful; see the notes after them.", "from black P": {"HSE06": 3.71, "r²SCAN+rVV10": 3.85, "rev-vdW-DF2": 3.78}, "notes_on_the_results": {"caution": ["In rev-vdW-DF2 a carrier spreads over the cell, unlike in HSE06. At the charge 0 the same atoms were 2.6 eV lower as another defect, in HSE06, which isn't counted."]}}, "energy_released_as_the_free_neutral_atom_joins_the_sheet_eV": {"HSE06": -0.37, "r²SCAN+rVV10": -0.3, "rev-vdW-DF2": -0.13}, "charge_with_the_Fermi_level_at_mid_gap": {"HSE06": "+1", "screened hybrid": "+1", "r²SCAN+rVV10": "+1", "rev-vdW-DF2": "+1"}, "charges_stable_within_the_gap": {"HSE06": [1, 0], "screened hybrid": [1, 0, -1]}, "charge_transition_levels": [{"transition": "(+1/0)", "caution": "Some of these results are doubtful; see the notes after them.", "from_the_vacuum_eV": {"HSE06": -4.4, "screened hybrid": -4.38, "r²SCAN+rVV10": -4.42, "rev-vdW-DF2": -4.43, "r²SCAN+rVV10 with spin–orbit coupling": -4.41}, "above_the_valence_band_eV": {"HSE06": 1.32, "screened hybrid": 1.61, "r²SCAN+rVV10": 1.16, "rev-vdW-DF2": 1.1, "r²SCAN+rVV10 with spin–orbit coupling": 1.07}, "below_the_conduction_band_eV": {"HSE06": 0.65, "screened hybrid": 0.83, "r²SCAN+rVV10": 0.41, "rev-vdW-DF2": 0.39, "r²SCAN+rVV10 with spin–orbit coupling": 0.4}, "notes_on_the_results": {"caution": ["In rev-vdW-DF2 a carrier spreads over the cell, unlike in HSE06. At the charge 0 the same atoms were 2.6 eV lower as another defect, in HSE06, which isn't counted."]}}, {"transition": "(0/-1)", "caution": "Some of these results are doubtful; see the notes after them.", "from_the_vacuum_eV": {"HSE06": -3.74, "screened hybrid": -3.73, "r²SCAN+rVV10": -3.77, "r²SCAN+rVV10 with spin–orbit coupling": -3.76}, "above_the_valence_band_eV": {"HSE06": 1.98, "screened hybrid": 2.26, "r²SCAN+rVV10": 1.81, "r²SCAN+rVV10 with spin–orbit coupling": 1.72}, "below_the_conduction_band_eV": {"HSE06": 0.0, "screened hybrid": 0.18, "r²SCAN+rVV10": -0.24, "r²SCAN+rVV10 with spin–orbit coupling": -0.25}, "notes_on_the_results": {"caution": ["At the charge 0 the same atoms were 2.6 eV lower as another defect, in HSE06, which isn't counted."]}}], "agreement_of_the_methods": "HSE06, r²SCAN+rVV10 and rev-vdW-DF2 agree on the sign of the formation energy from the elements, and span 0.14 eV, or 4% of the largest. HSE06, screened hybrid, r²SCAN+rVV10 and rev-vdW-DF2 agree on its charge at mid-gap. From the vacuum, the 4 functionals' (+1/0) levels span 0.05 eV, or 3% of HSE06's gap. From the vacuum, the 3 functionals' (0/-1) levels span 0.04 eV, or 2% of HSE06's gap.", "states": [{"charge": 1, "method": "HSE06", "net_spin_μB": 0, "structure": "One P lies in the sheet's middle plane, in a hollow, with 3 Mo at 2.23 Å and 6 Se at 2.56 Å.", "Bader_charges_e": ["P +0.01"], "one_electron_levels_in_the_gap_eV": {"HSE06": [], "r²SCAN+rVV10 with spin–orbit coupling": ["1.44 (×2): empty"]}, "charge_correction_eV": 0.74, "nearest_atoms": ["P 0.00 0.00 0.00", "Mo 1.93 -1.11 0.00", "Mo -1.93 -1.12 0.00", "Mo 0.00 2.23 0.00", "Se 0.00 -1.97 -1.63", "Se 1.71 0.99 1.63", "Se 1.71 0.99 -1.63", "Se -1.71 0.99 1.63", "Se -1.71 0.98 -1.63", "Se 0.00 -1.97 1.63", "Mo 3.34 1.93 0.00", "Mo 0.00 -3.86 0.00", "Mo -3.34 1.93 0.00"]}, {"charge": 0, "method": "HSE06", "net_spin_μB": 1, "structure": "One P lies in the sheet's middle plane, in a hollow, with 3 Mo at 2.23 Å and 6 Se at 2.54 (×2) and 2.58 (×4) Å.", "largest_moments_μB": ["Mo 0.72", "Mo 0.12", "Mo 0.09"], "Bader_charges_e": ["P +0.01"], "one_electron_levels_in_the_gap_eV": {"HSE06": ["1.06: up, filled, 69% on Mo, 31% on Se"], "r²SCAN+rVV10 with spin–orbit coupling": ["1.15: filled"]}, "nearest_atoms": ["P 0.00 0.00 0.00", "Mo -1.89 -1.19 0.00", "Mo 0.03 2.23 0.00", "Mo 1.96 -1.10 0.00", "Se -1.69 0.98 -1.62", "Se -1.69 0.98 1.62", "Se 0.05 -1.97 -1.64", "Se 0.05 -1.98 1.64", "Se 1.74 0.99 1.63", "Se 1.74 0.99 -1.63", "Mo 0.04 -3.86 0.00", "Mo -3.28 2.09 0.00", "Mo 3.38 1.93 0.00"], "next_states_found": [{"higher_by_eV": {"HSE06": 0.16}, "net_spin_μB": 1, "structure": "One P lies 0.23 Å from the sheet's middle plane, in a hollow, with 3 Mo at 2.24, 2.26 and 2.29 Å and 5 Se at 2.47 (×2), 2.56 (×2) and 2.72 Å. Of the host's atoms, these have drawn apart: Mo–Se from 2.51 to 3.15 Å."}]}, {"charge": -1, "method": "HSE06", "net_spin_μB": 2, "structure": "One P lies in the sheet's middle plane, in a hollow, with 3 Mo at 2.24 Å and 6 Se at 2.56 (×4) and 2.58 (×2) Å.", "largest_moments_μB": ["Mo 0.72", "Mo 0.72", "Mo 0.11", "Mo 0.11", "Mo 0.10", "Mo 0.10", "Mo -0.06"], "Bader_charges_e": ["P +0.01"], "one_electron_levels_in_the_gap_eV": {"HSE06": ["1.09 (×2): up, filled, 69% on Mo, 31% on Se"], "r²SCAN+rVV10 with spin–orbit coupling": ["1.16: filled", "1.20: filled"]}, "charge_correction_eV": 0.68, "nearest_atoms": ["P 0.00 0.00 -0.01", "Mo 1.93 -1.12 -0.01", "Mo -0.06 2.24 0.00", "Mo -1.97 -1.07 0.00", "Se 1.72 1.00 -1.62", "Se 1.71 1.00 1.61", "Se -0.01 -1.99 -1.62", "Se -0.01 -1.99 1.61", "Se -1.72 0.99 -1.65", "Se -1.71 0.99 1.65", "Mo -3.34 1.93 0.00"], "next_states_found": [{"higher_by_eV": {"HSE06": 0.0}, "net_spin_μB": 0, "structure": "One P lies in the sheet's middle plane, in a hollow, with 3 Mo at 2.24 Å and 6 Se at 2.56 (×5) and 2.58 Å. Its moments are opposed (a broken-symmetry state), so this isn't a true gap between multiplets."}, {"higher_by_eV": {"HSE06": 0.32}, "net_spin_μB": 0, "structure": "One P lies in the sheet's middle plane, in a hollow, with 3 Mo at 2.23 (×2) and 2.25 Å and 6 Se at 2.53 (×2) and 2.58 (×4) Å."}]}], "lowest_neutral_shapes_of_the_search": [{"method": "r²SCAN+rVV10, roughly, in the small cell", "above_the_lowest_eV": 0.0, "net_spin_μB": 1, "structure": "One P lies in the sheet's middle plane, in a hollow, with 3 Mo at 2.24 (×2) and 2.25 Å and 6 Se at 2.56 (×3), 2.58 and 2.60 (×2) Å."}, {"method": "r²SCAN+rVV10, roughly, in the small cell", "above_the_lowest_eV": 0.09, "net_spin_μB": 1, "structure": "One P lies 0.24 Å from the sheet's middle plane, in a hollow, with 3 Mo at 2.25 (×2) and 2.29 Å and 4 Se at 2.48 (×2) and 2.58 (×2) Å. Of the host's atoms, these have drawn together: Mo–Mo from 3.30 to 2.95 Å. Of the host's atoms, these have drawn apart: Mo–Se from 2.53 to 3.15 Å."}, {"method": "r²SCAN+rVV10, roughly, in the small cell", "above_the_lowest_eV": 0.39, "net_spin_μB": 1, "structure": "One Mo lies in the sheet's middle plane, in a hollow, with 1 P at 2.36 Å, 6 Se at 2.51 (×2), 2.56 (×2) and 2.69 (×2) Å and 3 Mo at 2.51 (×2) and 3.68 Å. One P lies 1.10 Å sideways from a site of Mo, with 2 Se at 2.28 Å and 3 Mo at 2.36, 2.43 and 2.71 Å. From it, that site's other neighbours are 4 Se at 2.74 (×2) and 3.53 (×2) Å."}, {"method": "r²SCAN+rVV10, roughly, in the small cell", "above_the_lowest_eV": 0.61, "net_spin_μB": 1, "structure": "One Mo lies 1.37 Å sideways from a site of Mo, with 1 P at 2.28 Å, 6 Se at 2.53 (×2), 2.56 (×2) and 2.79 (×2) Å and 4 Mo at 2.54 (×2), 3.66 and 3.69 Å. From it, that site's other neighbours are 2 Se at 3.91 Å. One P lies 0.97 Å sideways from a site of Mo, with 2 Se at 2.22 Å and 4 Mo at 2.28, 2.42, 2.94 and 3.12 Å."}], "the_same_neutral_atoms_as_another_defect": {"lower_by_eV": {"HSE06": 2.58, "r²SCAN+rVV10": 2.77}, "method": "HSE06", "net_spin_μB": 1, "structure": "One Se lies 1.92 Å outwards and 0.06 Å sideways from a site of Se, with 1 P at 2.12 Å. From it, that site's other neighbours are 3 Mo at 4.06 (×2) and 4.08 Å. One P lies 0.20 Å inwards and 0.06 Å sideways from a site of Se, with 1 Se at 2.12 Å and 3 Mo at 2.40 (×2) and 2.45 Å."}, "run_times": ["r²SCAN+rVV10 single point in our DFT code (48 atoms): 16 s on 4 vCPUs (AMD EPYC).", "r²SCAN+rVV10 rough relaxations of the search, up to eight in turn, in our DFT code, 15 runs (49 atoms): 273 to 4,036 s each on 4 vCPUs (AMD EPYC 9755).", "relaxations with a learned potential, and not DFT (49 atoms): 6 s on one shared H100.", "r²SCAN+rVV10 single point in our DFT code, 5 runs (108 to 109 atoms): 37 to 218 s each on 16 vCPUs (AMD EPYC, AMD EPYC 9755).", "r²SCAN+rVV10 relaxation in our DFT code, 14 runs (109 atoms): 126 to 898 s each on 16 vCPUs (AMD EPYC 9755, Intel Xeon 6975P-C).", "HSE06 single point in our DFT code (108 atoms): 18 s on one H200.", "HSE06 relaxation in our DFT code, 12 runs (109 atoms): 13 to 41 s each on one H100.", "r²SCAN+rVV10 search for a lower electronic state in our DFT code, 6 runs (109 atoms): 544 to 1,413 s each on 16 vCPUs (AMD EPYC 9755).", "HSE06 search for a lower electronic state in our DFT code, 4 runs (109 atoms): 48 to 78 s each on one H100.", "screened hybrid single point in our DFT code (108 atoms): 23 s on one H200.", "screened hybrid single point with a search for a lower electronic state in our DFT code, 3 runs (109 atoms): 42 to 110 s each on one H100.", "rev-vdW-DF2 single point in our DFT code (108 atoms): 30 s on 16 vCPUs (AMD EPYC).", "rev-vdW-DF2 relaxation with a search for a lower electronic state in our DFT code, 3 runs (109 atoms): 107 to 628 s each on 16 vCPUs (AMD EPYC 9755, Intel Xeon Platinum 8488C).", "r²SCAN+rVV10 spin–orbit single point in our DFT code (108 atoms): 14 s on one H200.", "r²SCAN+rVV10 spin–orbit single point with a search for a lower electronic state in our DFT code, 3 runs (109 atoms): 21 to 54 s each on one H100."]}